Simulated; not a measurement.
{"formula": "C7H12ClCuN5O6", "space_group": "P-1", "property": "electric field gradients and quadrupole couplings", "method": {"name": "r²SCAN+rVV10", "program": "dft", "known_error": "In our tests on 74 crystals, none a known magnet or with a U, 83 quadrupole couplings lay typically 10% from the measured ones, but small ones can be far off, and in four salts with nearly degenerate d orbitals Fe's Mössbauer splittings were mostly 1.6 to 3 times too large."}, "notes": ["The gradients are for atoms at rest. Vzz is the tensor's principal value of largest size. A coupling is the size of eQVzz/h, for the isotope's tabulated quadrupole moment Q (Stone, IAEA, INDC(NDS)-0833, 2021). A site's number counts its element's sites in the structure's order.", "The gradients are those of the magnetic state, whose order, uneven filling of the orbitals or slight distortion can give a site a gradient or an asymmetry that the structure's symmetry forbids. Where it makes a site's atoms differ, the largest is given. An NQR line leaves out the hyperfine field of that order, which would split it.", "Our tests had no ²H, and no ¹⁴N in a molecule. Where water or a CH₃, NH₃ or NH₄ group turns, a measured coupling is an average, and can be far smaller.", "The remaining notes are on the crystal's structure and ground state.", "r²SCAN binds monovalent Cu in oxides too weakly against divalent Cu and the metal, by about 0.1 eV for each Cu atom in our test against measurement. So it makes Cu₂O unstable against CuO and Cu, though the real one is stable. r²SCAN binds monovalent Cu in halides too weakly against divalent Cu and the metal, by 0.3 to 0.5 eV for each Cu atom in our tests against measurement. So it makes the real CuCl, CuBr and CuI unstable, and halides with less Cu too stable.", "Without a U, the gap in r²SCAN+rVV10 of a compound with moments on an open d shell can be several times too narrow.", "r²SCAN+rVV10 can choose the wrong magnetic order, or give one to a crystal that really has none."], "caution": "Some of these results are doubtful; see the notes after them.", "structure": {"cell": {"a": 6.747, "b": 9.129, "c": 11.068, "alpha": 107.41, "beta": 103.68, "gamma": 102.75}, "sites": [["Cu", "2i", 0.2031, 0.1609, 0.231], ["C", "2i", 0.0311, 0.1834, 0.9339], ["C", "2i", 0.0283, 0.687, 0.4408], ["C", "2i", 0.0749, 0.2463, 0.4657], ["C", "2i", 0.1769, 0.345, 0.9466], ["C", "2i", 0.2189, 0.2888, 0.728], ["C", "2i", 0.2567, 0.1935, 0.5107], ["C", "2i", 0.5047, 0.1673, 0.6993], ["O", "2i", -0.0033, 0.938, 0.1672], ["O", "2i", 0.0495, 0.815, 0.9742], ["O", "2i", 0.1313, 0.7269, 0.7137], ["O", "2i", 0.3503, 0.133, 0.4362], ["O", "2i", 0.3736, 0.0727, 0.1222], ["O", "2i", 0.3813, 0.7059, 0.9445], ["N", "2i", 0.024, 0.2346, 0.3378], ["N", "2i", 0.0475, 0.3318, 0.6876], ["N", "2i", 0.1953, 0.639, 0.4781], ["N", "2i", 0.3038, 0.3228, 0.8586], ["N", "2i", 0.3194, 0.214, 0.6451], ["H", "2i", 0.0757, 0.4173, 0.9225], ["H", "2i", 0.2604, 0.6546, 0.5752], ["H", "2i", 0.2589, 0.5855, 0.4088], ["H", "2i", 0.2823, 0.4079, 0.0501], ["H", "2i", 0.2419, 0.7252, 0.9333], ["H", "2i", 0.2644, -0.0192, 0.0445], ["H", "2i", 0.3651, 0.6244, 0.86], ["H", "2i", 0.4342, 0.2909, 0.8945], ["H", "2i", 0.3603, 0.7248, 0.2337], ["H", "2i", 0.4611, 0.1467, 0.0917], ["H", "2i", 0.463, 0.0878, 0.7522], ["H", "2i", 0.4499, 0.8973, 0.3837], ["Cl", "2i", 0.4278, 0.4193, 0.2977]], "relaxed_in": "r²SCAN+rVV10", "starting_structure": "a measured one from the Crystallography Open Database"}, "values": {"sites": {"Cu": {"Vzz_1e21_V_per_m2": -12.0, "asymmetry": 0.53, "Vzz_axis": "at 89° to its shortest bond (to N)", "isotope": "63Cu", "quadrupole_coupling_size_MHz": 64.1, "highest_NQR_line_MHz": 33.5}, "C1": {"Vzz_1e21_V_per_m2": 3.87, "asymmetry": 0.36}, "C2": {"Vzz_1e21_V_per_m2": 3.11, "asymmetry": 0.18}, "C3": {"Vzz_1e21_V_per_m2": 1.21, "asymmetry": 0.08}, "C4": {"Vzz_1e21_V_per_m2": 3.14, "asymmetry": 0.4}, "C5": {"Vzz_1e21_V_per_m2": 2.21, "asymmetry": 0.91}, "C6": {"Vzz_1e21_V_per_m2": 2.98, "asymmetry": 0.78}, "C7": {"Vzz_1e21_V_per_m2": 4.03, "asymmetry": 0.27}, "O1": {"Vzz_1e21_V_per_m2": -11.2, "asymmetry": 0.77, "isotope": "17O", "quadrupole_coupling_size_MHz": 6.92, "highest_NQR_line_MHz": 1.9}, "O2": {"Vzz_1e21_V_per_m2": -12.5, "asymmetry": 0.59, "isotope": "17O", "quadrupole_coupling_size_MHz": 7.77, "highest_NQR_line_MHz": 2.2}, "O3": {"Vzz_1e21_V_per_m2": -21.6, "asymmetry": 0.62, "isotope": "17O", "quadrupole_coupling_size_MHz": 13.4, "highest_NQR_line_MHz": 3.77}, "O4": {"Vzz_1e21_V_per_m2": -13.5, "asymmetry": 0.37, "isotope": "17O", "quadrupole_coupling_size_MHz": 8.34, "highest_NQR_line_MHz": 2.44}, "O5": {"Vzz_1e21_V_per_m2": -11.4, "asymmetry": 0.73, "isotope": "17O", "quadrupole_coupling_size_MHz": 7.04, "highest_NQR_line_MHz": 1.95}, "O6": {"Vzz_1e21_V_per_m2": -13.3, "asymmetry": 0.86, "isotope": "17O", "quadrupole_coupling_size_MHz": 8.21, "highest_NQR_line_MHz": 2.22}, "N1": {"Vzz_1e21_V_per_m2": -8.54, "asymmetry": 0.21, "isotope": "14N", "quadrupole_coupling_size_MHz": 4.22, "highest_NQR_line_MHz": 3.39}, "N2": {"Vzz_1e21_V_per_m2": -6.51, "asymmetry": 0.89, "isotope": "14N", "quadrupole_coupling_size_MHz": 3.22, "highest_NQR_line_MHz": 3.13}, "N3": {"Vzz_1e21_V_per_m2": -5.09, "asymmetry": 0.55, "isotope": "14N", "quadrupole_coupling_size_MHz": 2.52, "highest_NQR_line_MHz": 2.23}, "N4": {"Vzz_1e21_V_per_m2": -7.56, "asymmetry": 0.42, "isotope": "14N", "quadrupole_coupling_size_MHz": 3.73, "highest_NQR_line_MHz": 3.2}, "N5": {"Vzz_1e21_V_per_m2": -7.62, "asymmetry": 0.11, "isotope": "14N", "quadrupole_coupling_size_MHz": 3.76, "highest_NQR_line_MHz": 2.93}, "H1": {"Vzz_1e21_V_per_m2": 2.73, "asymmetry": 0.07, "isotope": "2H", "quadrupole_coupling_size_MHz": 0.188, "highest_NQR_line_MHz": 0.145}, "H2": {"Vzz_1e21_V_per_m2": 3.36, "asymmetry": 0.13, "isotope": "2H", "quadrupole_coupling_size_MHz": 0.232, "highest_NQR_line_MHz": 0.181}, "H3": {"Vzz_1e21_V_per_m2": 3.28, "asymmetry": 0.13, "isotope": "2H", "quadrupole_coupling_size_MHz": 0.227, "highest_NQR_line_MHz": 0.178}, "H4": {"Vzz_1e21_V_per_m2": 2.65, "asymmetry": 0.07, "isotope": "2H", "quadrupole_coupling_size_MHz": 0.183, "highest_NQR_line_MHz": 0.14}, "H5": {"Vzz_1e21_V_per_m2": 3.42, "asymmetry": 0.11, "isotope": "2H", "quadrupole_coupling_size_MHz": 0.237, "highest_NQR_line_MHz": 0.184}, "H6": {"Vzz_1e21_V_per_m2": 2.98, "asymmetry": 0.12, "isotope": "2H", "quadrupole_coupling_size_MHz": 0.206, "highest_NQR_line_MHz": 0.161}, "H7": {"Vzz_1e21_V_per_m2": 4.04, "asymmetry": 0.09, "isotope": "2H", "quadrupole_coupling_size_MHz": 0.279, "highest_NQR_line_MHz": 0.216}, "H8": {"Vzz_1e21_V_per_m2": 3.2, "asymmetry": 0.18, "isotope": "2H", "quadrupole_coupling_size_MHz": 0.221, "highest_NQR_line_MHz": 0.176}, "H9": {"Vzz_1e21_V_per_m2": 2.71, "asymmetry": 0.07, "isotope": "2H", "quadrupole_coupling_size_MHz": 0.187, "highest_NQR_line_MHz": 0.143}, "H10": {"Vzz_1e21_V_per_m2": 3.13, "asymmetry": 0.11, "isotope": "2H", "quadrupole_coupling_size_MHz": 0.216, "highest_NQR_line_MHz": 0.168}, "H11": {"Vzz_1e21_V_per_m2": 2.66, "asymmetry": 0.06, "isotope": "2H", "quadrupole_coupling_size_MHz": 0.184, "highest_NQR_line_MHz": 0.141}, "H12": {"Vzz_1e21_V_per_m2": 2.74, "asymmetry": 0.07, "isotope": "2H", "quadrupole_coupling_size_MHz": 0.189, "highest_NQR_line_MHz": 0.145}, "Cl": {"Vzz_1e21_V_per_m2": 10.1, "asymmetry": 0.17, "isotope": "35Cl", "quadrupole_coupling_size_MHz": 20.0, "highest_NQR_line_MHz": 10.1}}}, "ground_state": {"method": "r²SCAN+rVV10", "program": "dft", "energy_above_hull_meV_per_atom": 198, "magnetic_order": "ferromagnetic", "kind_of_order_is_decided_in_this_method": false}, "notes_on_the_results": {"notes": ["By Löwdin's projections, Cu's d orbitals hold 9.35 electrons, and dxy + dx²−y² − (dxz + dyz)/2 − dz² is −0.54, with z along the axis of Vzz. These counts move charge from anions to cations, so they compare only between sites with like neighbours, and to about 0.03 electron. A positive imbalance makes Vzz more positive, but uneven p orbitals, which aren't counted, often outweigh it.", "Where the asymmetry is near 1, Vzz's sign and axis say little.", "The remaining notes are on the crystal's structure and ground state.", "The magnetic order is undecided, since the lowest states are too close to rank with confidence."]}, "run_times": {"this_property": ["r²SCAN+rVV10 single point with electric field gradients (64 atoms, 72 k-points, spin-polarised): 2.9 min on 16 vCPUs (Intel Xeon).", "r²SCAN+rVV10 single point (64 atoms, 72 k-points, spin-polarised): 2.4 min on 16 vCPUs (Intel Xeon).", "Together these used 85 vCPU-minutes."]}}